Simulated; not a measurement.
{"formula": "Mg4NiCu2", "space_group": "R-3m", "property": "Bader charges", "method": {"name": "r²SCAN, with Bader's analysis of the density", "program": "our DFT code", "known_error": "In our tests on over 100 crystals, our DFT code's and VASP's mean charges of an element differed by 0.01 e in the median, and by about 0.3 e at most, in perchlorates, where our DFT code's match a calculation with all the electrons."}, "notes": ["Sites are numbered by element in the order of the structure's list, and are given only where an element's atoms differ by 0.05 e or more.", "A Bader charge is not an oxidation state: in a salt it's usually smaller, and in an alloy it also counts how the atoms share the space.", "Our own script averages the atoms' charges, and gives any maximum of the density on a bond between two like atoms of a non-metal or metalloid to those atoms.", "Electrons between the atoms, as in an electride, count as an atom's unless the density has a maximum there."], "values": {"mean_charges_e": {"Mg": 1.49, "Ni": -1.65, "Cu": -2.16}, "charges_of_unlike_sites_e": {"Mg1": 1.45, "Mg2": 1.53}, "mean_basin_volumes_Å3": {"Mg": 6.9, "Ni": 23.7, "Cu": 32.4}}, "structure": {"cell": {"a": 4.356, "c": 21.176}, "sites": [["Mg", "6c", 0, 0, 0.1266], ["Mg", "6c", 0, 0, 0.3779], ["Ni", "3a", 0, 0, 0], ["Cu", "6c", 0, 0, 0.2567]], "relaxed_in": "r²SCAN", "starting_structure": "a calculated one from the Alexandria database"}, "ground_state": {"method": "r²SCAN", "program": "our DFT code", "energy_above_hull_meV_per_atom": 83, "magnetic_order": "none"}, "run_times": {"this_property": ["Our DFT code, r²SCAN single point with Bader charges (7 atoms, 864 k-points): 12 s on 4 vCPUs (AMD EPYC)."]}}